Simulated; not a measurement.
{"formula": "EuHf(SO4)3", "space_group": "R3c", "property": "magnetic ground state among collinear orders", "method": {"name": "r²SCAN", "program": "dft", "known_error": "On compounds whose moments are Eu's in our tests, it told rightly whether a magnet has a net moment or is an antiferromagnet in 40 of 65, gave a net moment to 25 of the 51 antiferromagnets, and gave moments to all 6 that have no magnetic order. Its competing phases and elements may have used any of our builds. Put on one zero, their energies agreed within 0.13 meV per atom in nine of ten, but about one magnetic run in fifty ended in another state."}, "notes": ["The moments are spins alone, and a site's is that within a sphere whose radius is about 0.4 of its atom's shortest bond.", "The values with spin–orbit coupling rest on a further run, with no atom moved and the spins started along c. All the others leave it out.", "r²SCAN can make the volume of a compound of divalent Eu 5% too small.", "Going by its formulas, the lowest mixture of competing phases holds more trivalent Eu than the crystal does. r²SCAN binds that ion too weakly, and so puts the crystal too low against that mixture, by up to about 40 meV per atom.", "r²SCAN puts europium's filled 4f states too high, so the real gap may be much wider than r²SCAN's.", "With spin–orbit coupling a gap in r²SCAN is usually too narrow, so it needn't be nearer the real one than the gap without."], "caution": "Some of these results are doubtful; see the notes after them.", "structure": {"cell": {"a": 9.086, "c": 23.346}, "sites": [["Eu", "6a", 0, 0, 0.0005], ["Hf", "6a", 0, 0, 0.2212], ["S", "18b", 0.0878, 0.3679, 0.2884], ["O", "18b", 0.0143, 0.2008, 0.573], ["O", "18b", 0.02, 0.2722, 0.9767], ["O", "18b", 0.0999, 0.2135, 0.2724], ["O", "18b", 0.2165, 0.4518, 0.3358]], "relaxed_in": "r²SCAN", "starting_structure": "a guess, made by putting other elements into another crystal's structure, and relaxing or resizing it with learned potentials"}, "values": {"magnetic_order": "ferromagnetic", "kind_of_order_is_decided_in_this_method": false, "net_moment_μB_per_formula_unit": 7.0, "magnetisation_T": 0.29, "site_moments_μB": {"Eu": 6.73}, "with_spin_orbit": {"sizes_of_spin_moments_μB": {"Eu": 6.7}, "net_spin_moment_μB_per_formula_unit": 6.98}, "without_it_on_the_same_k_points": {"sizes_of_spin_moments_μB": {"Eu": 6.73}, "net_spin_moment_μB_per_formula_unit": 7.0}, "list_of_orders": [{"order": "parallel spins", "energy_meV_per_magnetic_atom": 0}, {"order": "spins opposed in 1/3 of the Eu–Eu pairs at 6.53 Å", "energy_meV_per_magnetic_atom": 0.3}, {"order": "spins opposed in half of the Eu–Eu pairs at 6.53 Å", "energy_meV_per_magnetic_atom": 0.3}, {"order": "spins opposed in 2/3 of the Eu–Eu pairs at 6.53 Å", "energy_meV_per_magnetic_atom": 0.4}, {"order": "spins opposed in all of the Eu–Eu pairs at 6.53 Å", "energy_meV_per_magnetic_atom": 0.5}]}, "ground_state": {"method": "r²SCAN", "program": "dft", "energy_above_hull_meV_per_atom": 18}, "notes_on_the_results": {"notes": ["By their coarse meshes of k-points, the list's energies can be several meV off.", "The lowest orders that were compared lie within 1 meV per magnetic atom of each other, so in this method the crystal would order only below about 10 K, if at all, unless other pairs of spins couple more strongly.", "The magnetic order is undecided, since the lowest states are too close to rank with confidence. One of them has opposed spins and no net moment, and the values are for another.", "This is the lowest state found from five collinear starts. The list's distances and energies, per Eu, are from rougher runs with fewer k-points, on the structure relaxed from parallel spins. With the full k-points, and relaxed only where that promised a gain, the best other state lies 0.3 meV per Eu higher.", "The ground state's band edges weren't searched for again with spin–orbit coupling, so its gap with that may be too wide."]}}